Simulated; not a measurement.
{"material": "A free film of polar orthorhombic (Pca2₁) ZrO2 with (110) faces, 5 layers of cations thick, at its crystal's own lattice, bare", "series": ["A free film of polar orthorhombic (Pca2₁) ZrO2 with (110) faces, at its crystal's own lattice, bare. What changes is the thickness.", "A free film of a compound in the phase polar orthorhombic (Pca2₁) with (110) faces, 5 layers of cations thick, at its crystal's own lattice, bare. What changes is the compound.", "A free film of ZrO2 with faces that come from the fluorite cube's {110}, 5 layers of cations thick, at its crystal's own lattice, bare. What changes is the phase and its face."], "method": "Plane-wave PAW DFT in VASP 6.6.1, with static nuclei and a 600 eV cutoff, on a neutral periodic film of Zr10O20 with 14 Å of vacuum and a dipole correction. It was cut from the crystal's r²SCAN+rVV10 structure (indexed on a cell of 5.273, 5.062 and 5.085 Å at 90.0°, 90.0° and 90.0°), with a face of 5.085 × 7.310 Å at 90.0°. Energies are on a 2×1 k-mesh that is shifted off Γ. Levels are on a 2×2 one with Γ, which can miss a band's edge, and so are HSE06's energies, as differences from r²SCAN+rVV10's. One-shot HSE06 is HSE06's energy and levels on r²SCAN+rVV10's orbitals, without self-consistency. There is no vibrational energy, substrate or electrode. The learned potential PET-MAD, with an electrostatic term of ours, relaxed 474 arrangements of a face on 1 cut between the layers of cations, with the inside held, and then 14 whole films. It also relaxed 1 start made from the forms that like films take at another thickness or strain, in a smaller cell or in a like compound. With steps from PET-MAD, r²SCAN+rVV10 relaxed 1 structure. No larger cell was searched, and no other phase unless this film or a like one fell into it. Every atom was free, with no symmetry. The other functionals' values are single points on that structure and on its crystal's. By our own marks, a film keeps its phase if at most a twentieth of its middle layers' bonds break, as few are new, and as vectors they lie within 0.35 Å of the crystal's on average. A bond that moves by over 1.2 Å counts as broken.", "known_errors": ["r²SCAN+rVV10's bare surface energies, as means over Wulff shapes, against 17 measured on oxides, nearly all by calorimetry on powders: 28% off on average (our mark is 25%), and 7 are too large in size; the changes between them are 79% off (mark 50%), and 37 of 49 go the right way. This missed our marks. The measurements disagree too: monoclinic ZrO2 has 3.45 J/m² by its heat of solution (Radha et al., 2009), and 1.93 by that of adsorbing water (Drazin and Castro, 2015).", "r²SCAN+rVV10's shifts of the outer atoms, against 18 from diffraction on TiO2, Al2O3, MgO and ZnO: 64% off on average (our mark is 40%), and 12 are too large in size; 16 of 18 have the right sign. This missed our marks.", "The crystals' ionisation energies in HSE06, one-shot or self-consistent, against 9 from photoemission on oxides and GaN: 7% off on average (our mark is 10%), and 3 are too large in size; the changes between them are 71% off (mark 50%), and 24 of 27 go the right way. This missed our marks.", "A search with twice the effort, from another seed, found a lower form, by over 0.02 J/m², in 0 of 40 bare films that keep their phase. The largest gain was 0.00 J/m², or 0% of their mean surface energy.", "The records give the forms so found, but a film with no such start may have missed as much.", "In PBEsol, Quantum ESPRESSO's energies for each area differ from VASP's by 1.1% on average, in 82 of our bare films.", "On average over the 319 of our bare ZrO2 films that had both, one-shot HSE06 differs from self-consistent HSE06 by 0.2% in the energy for each area, +0.05 eV (+0.6%) in the ionisation energy and +0.12 eV (+2.4%) in the gap."], "thickness_at_the_crystal's_density_nm": 0.91, "r²SCAN+rVV10_phase": "Of the 39 bonds that its middle has as cut, it has broken 0, and it has made 0 new. As vectors they lie 0.10 Å from the crystal's. The coordination there is 6.8. So it keeps its phase.", "energies": {"about": "The film's energy over that of its crystal, for the area of its two faces, so it's their mean.", "surface_energy_J_per_m2": {"r²SCAN+rVV10": 1.975, "r²SCAN": 1.743, "PBEsol": 1.637, "LDA": 1.865, "one-shot HSE06": 1.63, "HSE06": 1.628, "spread_as_percent_of_the_main_value": 18}, "the_compound's_usual_phase": "monoclinic (P2₁/c)", "the_film's_energy_over_that_phase's_crystal_meV_per_cation": {"r²SCAN+rVV10": 951.3, "r²SCAN": 858.4, "PBEsol": 811.8, "LDA": 905.2, "one-shot HSE06": 818.6, "HSE06": 818.1}, "its_own_crystal's_part_of_that_meV_per_cation": {"r²SCAN+rVV10": 34.8, "r²SCAN": 50.0, "PBEsol": 52.3, "LDA": 40.1, "one-shot HSE06": 62.4, "HSE06": 62.7}}, "r²SCAN+rVV10_stress": {"about": "The film's stress beyond its crystal's, as the mean of its two faces. It's positive where a face would shrink, and x is along the cell's first axis.", "surface_stress_N_per_m": {"xx": -1.65, "yy": 3.34, "xy": 0.69}}, "r²SCAN+rVV10_polarisation": {"cations'_mean_shift_against_the_anions_along_x_y_and_the_normal_A": {"in_the_crystal": [-0.289, 0.0, 0.0], "in_the_film's_middle": [-0.27, 0.003, 0.011]}, "about_that_shift": "The film's is the crystal's, plus the mean change in each middle cation's offset from the centre of the 8 anions that are its nearest in the unstrained crystal. ", "that_shift_in_the_middle_along_the_crystal's_as_percent_of_it": 93}, "levels_eV": {"the_top's_vacuum_over_the_bottom's": {"r²SCAN+rVV10": 0.13, "r²SCAN": 0.13, "PBEsol": 0.13, "LDA": 0.12, "HSE06": 0.13}, "about_the_edges": "Against the vacuum beside each face. The film's own edges are its last filled and first empty levels, wherever in the film they lie. The crystal's edges are those of the bulk, placed by the mean potential at the middle layers' cations, so they leave out surface states and confinement.", "the_film's_own_edges": {"r²SCAN+rVV10": {"top": {"ionisation_energy": 5.5, "electron_affinity": 1.96}, "bottom": {"ionisation_energy": 5.38, "electron_affinity": 1.83}, "gap": 3.54}, "one-shot HSE06": {"top": {"ionisation_energy": 6.27, "electron_affinity": 1.51}, "bottom": {"ionisation_energy": 6.14, "electron_affinity": 1.39}, "gap": 4.75}, "HSE06": {"top": {"ionisation_energy": 6.2, "electron_affinity": 1.58}, "bottom": {"ionisation_energy": 6.07, "electron_affinity": 1.45}, "gap": 4.62}}, "the_crystal's_edges": {"r²SCAN+rVV10": {"top": {"ionisation_energy": 6.23, "electron_affinity": 1.85}, "bottom": {"ionisation_energy": 6.11, "electron_affinity": 1.72}, "gap": 4.38}, "one-shot HSE06": {"top": {"ionisation_energy": 6.97, "electron_affinity": 1.37}, "bottom": {"ionisation_energy": 6.85, "electron_affinity": 1.24}, "gap": 5.61}, "HSE06": {"top": {"ionisation_energy": 6.91, "electron_affinity": 1.41}, "bottom": {"ionisation_energy": 6.78, "electron_affinity": 1.28}, "gap": 5.5}}}, "r²SCAN+rVV10_structure": {"about": "Coordinations are Hoppe's effective ones, with their weighted bond lengths. An anion's charge is Bader's, with its hydrogens'. A face's anions are those down to 1.2 Å under its outer layer of cations.", "space_group_within_0.05_A": "P1", "its_cut_leaves_two_like_faces": false, "the_crystal": {"coordination": 6.8, "bond_A": 2.148, "bader_charge_e": 2.68, "anions": ["4 O on 3 cations at 2.12 Å, -1.33 e", "4 O on 4 cations at 2.19 Å, -1.35 e"]}, "layers_of_cations_from_the_top": {"coordination": [4.4, 6.6, 6.8, 6.6, 5.2], "bond_A": [2.041, 2.149, 2.144, 2.144, 2.075], "bader_charge_e": [2.59, 2.66, 2.68, 2.67, 2.59]}, "spacings_between_them_A": [1.86, 1.63, 2.16, 1.359], "their_changes_from_the_crystal's_percent": [-9.3, 1.9, 5.3, -15.1], "each_face's_anions_and_any_foreign_ones_inside": {"top": ["3 O on 2 cations at 2.03 Å, -1.28 e", "1 O on 3 cations at 2.15 Å, -1.33 e"], "bottom": ["1 O on 2 cations at 2.02 Å, -1.26 e", "4 O on 3 cations at 2.12 Å, -1.32 e"]}, "cell_A": [[5.085, 0.0, 0.0], [0.0, 7.31, 0.0], [0.0, 0.0, 22.3]], "fractional_positions": {"O": "0.1911 0.2914 0.6860; 0.9887 0.7580 0.6461; 0.4769 0.7671 0.6458; 0.6284 0.1363 0.6376; 0.4978 0.4756 0.5788; 0.1190 0.0952 0.5748; 0.9929 0.4655 0.5721; 0.6127 0.9618 0.5345; 0.1115 0.7599 0.5192; 0.4924 0.2571 0.4817; 0.6035 0.6354 0.4789; 0.9952 0.2400 0.4754; 0.0962 0.5567 0.4139; 0.4914 0.9590 0.4135; 0.9956 0.9463 0.4081; 0.5948 0.4456 0.3750; 0.0744 0.2398 0.3387; 0.4892 0.7337 0.3240; 0.5659 0.1179 0.3153; 0.0063 0.7167 0.3140", "Zr": "0.2788 0.0354 0.6517; 0.2299 0.5372 0.6451; 0.7415 0.7244 0.5725; 0.7428 0.2309 0.5575; 0.2520 0.4894 0.4957; 0.2426 0.0049 0.4880; 0.7428 0.7151 0.3953; 0.7408 0.1939 0.3947; 0.2591 0.9629 0.3347; 0.2398 0.5017 0.3335"}}, "run_times": ["a crystal's r²SCAN+rVV10 relaxation in VASP, with steps from PET-MAD, 2 runs (12 atoms): 274 to 1,361 s each on 16 vCPUs (AMD EPYC).", "a search of the faces with the learned potential PET-MAD, 2 runs (30 atoms): 174 to 365 s each on 16 vCPUs (Intel Xeon).", "a film's r²SCAN+rVV10 relaxation in VASP, with steps from PET-MAD (30 atoms): 414 s on 16 vCPUs (AMD EPYC).", "relaxations with the learned potential PET-MAD (30 atoms): 52 s on 8 vCPUs (AMD EPYC).", "a film's single points in VASP, in r²SCAN+rVV10, r²SCAN, PBEsol and the LDA, with Bader's charges by critic2 (30 atoms): 414 s on 16 vCPUs (AMD EPYC).", "a film's one-shot HSE06 single point in VASP, after one in r²SCAN+rVV10 (30 atoms): 250 s on 16 vCPUs (AMD EPYC).", "a film's HSE06 single point in VASP, after one in r²SCAN+rVV10 (30 atoms): 1,059 s on 32 vCPUs (AMD EPYC).", "a crystal's single points in VASP, in r²SCAN+rVV10, r²SCAN, PBEsol and the LDA, with Bader's charges by critic2 (12 atoms): 159 s on 8 vCPUs (AMD EPYC).", "a crystal's one-shot HSE06 single point in VASP, after one in r²SCAN+rVV10, 3 runs (12 atoms): 171 to 278 s each on 8 vCPUs (AMD EPYC).", "a crystal's HSE06 single point in VASP, after one in r²SCAN+rVV10, 3 runs (12 atoms): 888 to 1,197 s each on 32 vCPUs (AMD EPYC).", "a crystal's single points in VASP, in r²SCAN+rVV10, r²SCAN, PBEsol and the LDA, with Bader's charges by critic2, 2 runs (12 atoms): 179 to 240 s each on 16 vCPUs (AMD EPYC)."]}